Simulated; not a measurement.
{"formula": "MoO2F2", "space_group": "Pmc2_1", "property": "orbital make-up of the electronic states", "method": {"name": "r²SCAN+rVV10, with Löwdin's projections of the states", "program": "our DFT code", "known_error": "In our tests on 61 crystals, our DFT code and VASP agreed within 0.05 eV on a centre and 1 point on a share nine times in ten, but another choice of orbitals often changes a share by 10 to 60% of itself, and typically moves a centre by 0.1 eV, or by 0.3 for an early metal's d and 0.7 for a metal's p."}, "notes": ["Our DFT code projects the states on free atoms' orbitals, made orthogonal by Löwdin's method, and our own script averages over energy, so counts and shares are approximate.", "A shell's centre is the mean energy of the middle 80% of its filled states, over all its element's atoms, and its marks are the means around their 10% and 90% points. Its count includes its share of the bonds, so a formally empty shell has one too.", "What a shell has below the lowest energy that is counted, as in the 2s bands of N, O and F, is left out, so its count can be short.", "Energies are from the valence-band top, and states are counted down to −12 eV. A shell may have gaps between its marks, so its centre is a mean and needn't be a level. Weight in a distant band can pull a mark far out, and the centre too.", "The shares of the highest filled and the lowest empty state are means over any states that are degenerate with them. Those within 0.3 eV can differ, since a flatter band nearby can outweigh that state.", "The rest of the states lies in shells that aren't named, such as most elements' outer s, or in no orbital, as between the atoms. Most metals' empty p shells aren't projected on, so their neighbours' counts and shares take in part of that weight.", "The remaining notes are on the crystal's structure and ground state.", "In a wide-gap oxide of Ti, V, Nb, Ta, Mo or W, the gap in r²SCAN+rVV10 is typically 0 to 15% below the measured edge of absorption, by our tests."], "caution": "The crystal's structure or ground state is in some doubt; see the notes after the results.", "structure": {"cell": {"a": 6.38, "b": 3.944, "c": 7.793}, "sites": [["Mo", "2a", 0, 0.0614, 0], ["O", "2a", 0, 0.0063, 0.219], ["O", "2a", 0, 0.4935, 0.9765], ["F", "4c", 0.278, 0.0289, 0.4558]], "relaxed_in": "r²SCAN+rVV10", "starting_structure": "a calculated one from the Alexandria database"}, "values": {"filled_shells": {"Mo 4d": {"electrons_per_atom": 3.2, "centre_eV": -4.29, "lower_mark_eV": -5.6, "upper_mark_eV": -2.6}, "O 2p": {"electrons_per_atom": 4.6, "centre_eV": -2.38, "lower_mark_eV": -5.0, "upper_mark_eV": -0.8}, "F 2p": {"electrons_per_atom": 5.4, "centre_eV": -2.86, "lower_mark_eV": -4.7, "upper_mark_eV": -1.3}}, "shares_within_0.3_eV_of_the_valence_band_top_percent": {"O 2p": 98, "F 2p": 1, "the rest": 1}, "shares_within_0.3_eV_of_the_conduction_band_bottom_percent": {"Mo 4d": 64, "O 2p": 30, "F 2p": 3, "the rest": 4}, "shares_of_the_highest_filled_state_percent": {"O 2p": 98, "the rest": 1}, "shares_of_the_lowest_empty_state_percent": {"Mo 4d": 65, "O 2p": 30, "F 2p": 3, "the rest": 3}}, "ground_state": {"method": "r²SCAN+rVV10", "program": "our DFT code", "energy_above_hull_meV_per_atom": 61, "magnetic_order": "none"}, "notes_on_the_results": {"notes": ["The remaining notes are on the crystal's structure and ground state.", "The crystal lies 61 meV per atom above another structure of this formula, one from Alexandria in space group Cmcm."]}, "run_times": {"this_property": ["Our DFT code, r²SCAN+rVV10 single point with density of states (10 atoms, 112 k-points, 882-point k-mesh for the density of states): 21 s on 16 vCPUs (AMD EPYC)."]}}